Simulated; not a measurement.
{"formula": "Ca3WO6", "space_group": "P2_1/c", "property": "effective masses", "method": {"name": "r²SCAN without spin–orbit coupling or phonons, as the bare bands' conductivity masses, averaged over each edge's carriers at 300 K", "program": "The DFT code and BoltzTraP2 26.3.1"}, "notes": ["A carrier's mass is the harmonic mean over directions.", "The distance to the next band is the least at one k-point, among the states within 0.1 eV of the edge.", "Spin–orbit coupling on its heavy atoms can change the masses markedly.", "Coordinates of k are in the reciprocal axes of the conventional cell.", "The remaining notes are on the crystal's structure and ground state.", "A real form can lie above another if it is made at high pressure or temperature. DFT can also misrank two forms, as r²SCAN puts rutile above anatase, and hcp Co above bcc.", "In a wide-gap oxide of Ti, V, Nb, Ta, Mo or W, the gap in r²SCAN is typically 0 to 15% below the measured edge of absorption, by our tests."], "caution": "Some of these results are doubtful; see the notes after them.", "values": {"electron_mass_mₑ": 1.4, "electron_masses_by_direction_mₑ": {"along b": 1.1, "at 6° from a": 1.3, "at 6° from the normal to the ab plane": 2.0}, "electron_density_of_states_mass_mₑ": 1.4, "effective_density_of_conduction_states_at_300_K_per_cm3": 4.1e+19, "conduction_bottom_at": "Γ", "distance_to_the_next_conduction_band_eV": 0.0, "hole_mass_mₑ": 5.7, "hole_masses_by_direction_mₑ": {"at 7° from the normal to the ab plane": 3.0, "along b": 8.6, "at 7° from a": 12}, "hole_density_of_states_mass_mₑ": 9.2, "effective_density_of_valence_states_at_300_K_per_cm3": 7e+20, "valence_top_at": "zone-boundary point k = (0.5, 0, 0)", "distance_to_the_next_valence_band_eV": 0.0}, "structure": {"cell": {"a": 5.527, "b": 5.814, "c": 9.692, "beta": 124.47}, "sites": [["Ca", "2a", 0, 0, 0], ["Ca", "4e", 0.2265, 0.0585, 0.7431], ["W", "2d", 0.5, 0, 0.5], ["O", "4e", 0.1658, 0.1754, 0.4497], ["O", "4e", 0.2609, 0.7251, 0.4279], ["O", "4e", 0.3911, 0.0546, 0.2753]], "relaxed_in": "r²SCAN", "starting_structure": "a measured one from the Crystallography Open Database"}, "ground_state": {"method": "r²SCAN", "program": "dft", "energy_above_hull_meV_per_atom": 8, "magnetic_order": "none"}, "notes_on_the_results": {"notes": ["The remaining notes are on the crystal's structure and ground state.", "The crystal lies 8 meV per atom above another structure of this formula, one from the Materials Project in space group R-3."], "on_the_method": {"known_error": "We have no test on bands as narrow as its holes', whose masses depend strongly on the functional, and whose real carriers often hop as small polarons, while in our tests the electrons' masses of 12 semiconductors were 8% off HSE06's."}}, "run_times": {"this_property": ["r²SCAN single point with band energies, 5 runs (20 atoms, 36 k-points): from 9 s (bands at 63 k-points) to 32 s (bands at 320 k-points) on 16 vCPUs, summing to 1.9 min.", "BoltzTraP2, band interpolation and Boltzmann transport (20 atoms, 12 bands, 570 irreducible k-points): 7 s on 4 vCPUs (AMD EPYC).", "Together these used 32 vCPU-minutes."]}}